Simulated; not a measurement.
{"formula": "Rb2MnI4", "space_group": "P2_1/m", "property": "magnetic ground state among collinear orders", "method": {"name": "r²SCAN+U+rVV10 (U = 1.7 eV on Mn)", "program": "dft", "known_error": "On oxides and halides with a U in our tests, it told rightly whether a magnet has a net moment or is an antiferromagnet in 158 of 184, missed measured ordered moments by 0.3 μB on average, and gave an order to 10 of 11 that really have none. Its competing phases and elements may have used any of our builds. Put on one zero, their energies agreed within 0.13 meV per atom in nine of ten, but about one magnetic run in fifty ended in another state."}, "notes": ["The moments are spins alone, and a site's is that within a sphere whose radius is about 0.4 of its atom's shortest bond.", "The values with spin–orbit coupling rest on a further run, with no atom moved and the spins started along c. All the others leave it out.", "In our tests on five chlorides and bromides, the gap in r²SCAN with a U was up to 1.5 eV too narrow.", "With spin–orbit coupling a gap in r²SCAN+U+rVV10 is usually too narrow, so it needn't be nearer the real one than the gap without."], "caution": "Some of these results are doubtful; see the notes after them.", "values": {"magnetic_order": "antiferromagnetic", "kind_of_order_is_decided_in_this_method": true, "net_moment_μB_per_formula_unit": 0.0, "site_moments_μB": {"Mn": [4.49, -4.49]}, "with_spin_orbit": {"sizes_of_spin_moments_μB": {"Mn": 4.49}}, "without_it_on_the_same_k_points": {"sizes_of_spin_moments_μB": {"Mn": 4.49}}, "list_of_orders": [{"order": "the ground state's order (spins opposed in half of the Mn–Mn pairs at 6.48 Å, half at 7.07 Å and half at 7.40 Å)", "energy_meV_per_magnetic_atom": -1.0}, {"order": "spins opposed in none of the Mn–Mn pairs at 6.48 Å, all at 7.07 Å and all at 7.40 Å", "energy_meV_per_magnetic_atom": -0.7}, {"order": "spins opposed in none of the Mn–Mn pairs at 6.48 Å, none at 7.07 Å and all at 7.40 Å", "energy_meV_per_magnetic_atom": -0.6}, {"order": "spins opposed in all of the Mn–Mn pairs at 6.48 Å, all at 7.07 Å and all at 7.40 Å", "energy_meV_per_magnetic_atom": -0.6}, {"order": "parallel spins", "energy_meV_per_magnetic_atom": 0}]}, "structure": {"cell": {"a": 7.817, "b": 8.126, "c": 10.185, "beta": 109.27}, "sites": [["Rb", "2e", 0.2058, 0.25, 0.0443], ["Rb", "2e", 0.2755, 0.25, 0.577], ["Mn", "2e", 0.7873, 0.25, 0.2076], ["I", "2e", 0.5785, 0.25, 0.3717], ["I", "2e", 0.6104, 0.25, 0.9291], ["I", "4f", 0.02, 0.5075, 0.2713]], "relaxed_in": "r²SCAN+U+rVV10 (U = 1.7 eV on Mn)", "starting_structure": "a calculated one, made by putting other elements into a structure from the Materials Project or the Crystallography Open Database and relaxing it with the learned potential PET-OMat"}, "ground_state": {"method": "r²SCAN+U+rVV10", "program": "dft", "energy_above_hull_meV_per_atom": 0}, "notes_on_the_results": {"notes": ["By their coarse meshes of k-points, the list's energies can be several meV off.", "Spins are opposed in half of the Mn–Mn pairs at 6.48 Å and in half at 7.07 Å. The spins form alternating (110) layers, 5.5 Å apart. With its spins parallel, the net moment is 5.00 μB per formula unit, which counts the spin outside the spheres too.", "This is the lowest state found from nine collinear starts. The list's distances and energies, per Mn, are from rougher runs with fewer k-points, on the structure relaxed from parallel spins. With the full k-points, and relaxed only where that promised a gain, this state lies 1.0 meV per Mn below parallel spins. Relaxing this order promised next to no gain, so its structure is the one to which the parallel start relaxed. The list leaves out further states, from −0.5 up.", "The ground state's band edges weren't searched for again with spin–orbit coupling, so its gap with that may be too wide."]}}